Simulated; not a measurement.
{"formula": "NaPu2F6", "space_group": "I4/mmm", "property": "Bader charges", "method": {"name": "r²SCAN+U (U = 1 eV on Pu), with Bader's analysis of the density", "program": "our DFT code", "known_error": "In our tests on over 100 crystals, our DFT code's and VASP's mean charges of an element differed by 0.01 e in the median, and by about 0.3 e at most, in perchlorates, where our DFT code's match a calculation with all the electrons."}, "notes": ["A Bader charge is not an oxidation state: in a salt it's usually smaller, and in an alloy it also counts how the atoms share the space.", "Our own script averages the atoms' charges, and gives any maximum of the density on a bond between two like atoms of a non-metal or metalloid to those atoms.", "Electrons between the atoms, as in an electride, count as an atom's unless the density has a maximum there.", "The values leave out spin–orbit coupling.", "The remaining notes are on the crystal's structure and ground state.", "The ground state's moments on plutonium are the spins alone, without the orbital moments that spin–orbit coupling brings. The real moments on plutonium, and their order, may be quite different, and in many such metals they vanish.", "r²SCAN+U can choose the wrong magnetic order, or give one to a crystal that really has none."], "caution": "The crystal's structure or ground state is in some doubt; see the notes after the results.", "structure": {"cell": {"a": 4.038, "c": 17.027}, "sites": [["Na", "2a", 0, 0, 0], ["Pu", "4e", 0, 0, 0.3422], ["F", "4d", 0, 0.5, 0.25], ["F", "8g", 0, 0.5, 0.0837]], "relaxed_in": "r²SCAN+U (U = 1 eV on Pu)", "starting_structure": "a calculated one from the Alexandria database"}, "values": {"mean_charges_e": {"Na": 0.92, "Pu": 2.03, "F": -0.83}, "mean_basin_volumes_Å3": {"Na": 8.6, "Pu": 19.9, "F": 15.0}}, "ground_state": {"method": "r²SCAN+U", "program": "our DFT code", "energy_above_hull_meV_per_atom": 37, "magnetic_order": "antiferromagnetic", "kind_of_order_is_decided_in_this_method": false}, "notes_on_the_results": {"notes": ["The remaining notes are on the crystal's structure and ground state.", "The lowest calculated mixture of competing phases rests on the fitted energy of Pu, with which that metal's compounds can be off by 1 eV for each of its atoms. Alloys and other metal-rich compounds of Pu are left out in r²SCAN+U, and one of them might lower the mixture.", "The magnetic order is undecided, since the lowest states are too close to rank with confidence.", "An order of the f orbitals strains the crystal by up to 0.7% and shifts atoms by up to 0.02 Å, which is averaged out in the structure that is given.", "The crystal comes out as a metal with its U, which suits insulators: a U favours moments, and an order of charges or orbitals that would open a gap can be missed.", "Spin–orbit coupling takes the ground state's density of states at the Fermi level from 0.63 to 0.77 per eV per atom."]}, "run_times": {"this_property": ["Our DFT code, r²SCAN+U single point with Bader charges (18 atoms, 288 k-points, spin-polarised): 41 s on 16 vCPUs (AMD EPYC)."]}}